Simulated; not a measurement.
{"formula": "La4GaGe2", "space_group": "I-42d", "property": "electric field gradients and quadrupole couplings", "method": {"name": "r²SCAN", "program": "dft", "known_error": "In our tests on 74 crystals, 83 quadrupole couplings of various elements lay typically 10% from the measured ones, and within 25% four times in five, though small ones can be far off."}, "notes": ["The gradients are for atoms at rest. Vzz is the tensor's principal value of largest size. A coupling is the size of eQVzz/h, for the isotope's tabulated quadrupole moment Q (Stone, IAEA, INDC(NDS)-0833, 2021)."], "caution": "Some of these results are doubtful; see the notes after them.", "structure": {"cell": {"a": 9.379, "c": 9.41}, "sites": [["La", "16e", 0.0698, 0.18, 0.3087], ["Ga", "4a", 0, 0, 0], ["Ge", "8d", 0.374, 0.25, 0.125]], "relaxed_in": "r²SCAN", "starting_structure": "a calculated one from the Alexandria database"}, "values": {"sites": {"La": {"Vzz_1e21_V_per_m2": -8.9, "asymmetry": 0.1, "isotope": "139La", "quadrupole_coupling_size_MHz": 44.3, "highest_NQR_line_MHz": 9.49}, "Ga": {"Vzz_1e21_V_per_m2": -0.74, "asymmetry": 0.0, "Vzz_axis": "along c", "isotope": "69Ga", "quadrupole_coupling_size_MHz": 3.07, "highest_NQR_line_MHz": 1.53}, "Ge": {"Vzz_1e21_V_per_m2": -3.12, "asymmetry": 0.63, "isotope": "73Ge", "quadrupole_coupling_size_MHz": 14.8, "highest_NQR_line_MHz": 2.38}}}, "ground_state": {"method": "r²SCAN", "program": "dft", "energy_above_hull_meV_per_atom": 54, "magnetic_order": "none"}, "notes_on_the_results": {"notes": ["By Löwdin's projections, Ga's p orbital along the axis of Vzz holds 0.85 electrons, and the two across it 0.79 each on average. These counts move charge from anions to cations, so they compare only between sites with like neighbours, and to about 0.03 electron. In our tests an imbalance of under 0.2 electron followed the gradient poorly.", "At La and Ge, a coarser mesh of k-points may change the gradient by up to a quarter, or by 0.04 × 10²¹ V/m² where it is small."]}, "run_times": {"this_property": ["r²SCAN single point with electric field gradients (14 atoms, 8×8×8 k-mesh): 31 s on 16 vCPUs (AMD EPYC).", "r²SCAN single point with electric field gradients (14 atoms, 6×6×6 k-mesh): 74 s on 4 vCPUs (AMD EPYC).", "r²SCAN single point (14 atoms, 6×6×6 k-mesh): 1.9 min on 4 vCPUs (AMD EPYC).", "Together these used 21 vCPU-minutes."]}}